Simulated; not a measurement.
{"title": "On bare MgO(100), one Mg atom takes 2 HCOO", "sort": "removal by an acid", "process": "A model of a step in thermal atomic layer etching. Materials and reagents are varied systematically, so this pair needn't be a known or workable etch.", "surface": "bare MgO(100). The reacting atom is one of the top Mg atoms, chosen for its low coordination. It starts with 5 O as neighbours.", "notation": "Each energy is that of its equation's right side less the left, so it's negative where energy is released. What isn't in square brackets is a gas.", "series": [{"series": "On oxides, a metal atom takes 2 HCOO", "what_changes": "the surface", "here": "bare MgO(100)"}, {"series": "On the (100) face of a rock-salt oxide, a metal atom takes 2 HCOO", "what_changes": "the compound", "here": "MgO"}, {"series": "On bare MgO(100), one Mg atom takes 2 of an anionic ligand", "what_changes": "the ligand", "here": "HCOO"}, {"series": "On bare MgO(100), one Mg atom takes one HCOO after another", "what_changes": "their number", "here": 2}, {"series": "On oxides, a metal atom takes as many HCOO as its valence", "what_changes": "the surface", "here": "bare MgO(100)"}], "method": {"slab": "The slab was cut from the bulk crystal, with 3 planes, of which the lowest is held. Its back is bare and relaxed. For this record DFT relaxed all but the 32 held atoms of the slab's 96 (Mg₄₈O₄₈), in a periodic cell of 11.87 by 11.87 Å at 90° (1.41 nm²) that is 25 Å high.", "dft": "Plane-wave PAW DFT in our DFT code, with a cutoff of 570 eV (around which the plane waves fade out), the Γ point alone, Gaussian smearing of 0.02 eV and a dipole correction. Each gas is one molecule in a box, at the same cutoff. Structures were converged on r²SCAN+rVV10's own forces, to 0.03 eV/Å unless a doubt says otherwise, by our optimiser, in which a learned potential only chooses the next point. Each energy is then a single point with a search for lower electronic states, magnetic ones included. The values in HSE06-D3(BJ), rev-vdW-DF2, RPBE and ωB97M-V are such single points on r²SCAN+rVV10's structures, and not those methods' own minima or saddles. RPBE has no dispersion term, so can put a state that dispersion binds, as it does a large adsorbed molecule, far too high.", "search": "Each changed surface was searched with the potential PET-MAD-S 1.6, learned from r²SCAN without spin, with D3(BJ) added, in 432 to 528 relaxations from random starts, short hot dynamics, ligands placed anew, hops of anions and hops of protons. Only forms in which every ligand is whole and bonded to the reacting atom, and no other metal atom has moved by over 1.6 Å, were counted. Those counts include a deeper search, from new starts and with more moves of anions, for the surface with 1 HCOO on its Mg atom and 1 H on its O atoms, the surface with 2 HCOO on its Mg atom and 2 H on its O atoms and the surface without its Mg atom and with 2 H in its place. The vacancy was also searched without the limit on moves, which gained 0.1 eV at most. More starts were then made from these states' forms and their relatives' (with other ligands, or more or fewer, on this slab or a like one), and most were first relaxed and ranked with a second learned potential. Such a start led DFT to the given form of [the surface with 2 HCOO on its Mg atom and 2 H on its O atoms]. This record's counts and times leave out that ranking, and the starts that weren't kept. Molecules' shapes and spins were searched with the learned potential OrbMol-v2. DFT relaxed the lowest one or few of each, and its own lowest is given. A lower form may exist.", "crystal": "The bulk crystal is MgO in the space group Fm-3m, relaxed in r²SCAN+rVV10, with a 8×8×8 mesh of k-points."}, "known_errors": ["This sort missed our check against whether acetylacetone etches oxide powders continuously, a little or not at all, which tests only an order. Over 9 cases, the energy of an atom's whole removal from one flat face in r²SCAN+rVV10 put 7 of 20 like pairs (35%) in the measured order, where the mark was 75% and chance gives 50%. So these energies alone don't tell which oxides an acid etches. No other acid was tested. Split afterwards, 4 of 6 pairs of one valence were right, but only 3 of the other 14. The likely reason is that these energies lack the entropy of the gas that is used up, and so favour a metal that takes more ligands.", "A search with twice the effort and another seed led DFT to a form of one of the changed surfaces over 0.1 eV lower in 11 of 46 repeated cases (by up to 1.33 eV). Those repeats were made without any deeper search. On halides, slabs with 1.5 to 2.1 times the atoms changed 12 cases' energies by 0.076 eV on average (2.1% of their mean size), and by at most 0.22. VASP, on the same structures and where it found the same total moments, changed 26 cases' energies by 0.035 eV on average (1.3% of their mean size), and by at most 0.18. A finer k-mesh changed 24 cases' energies by 0.007 eV on average (0.2% of their mean size), and by at most 0.08.", "With two or more ligands on the atom, one search alone can miss a far lower form. ", "Molecules and crystals passed our check of the changes between like cases, against measured or tabulated enthalpies, which include the vibrations that these energies lack. r²SCAN+rVV10's mean errors, with their shares of the enthalpies' mean size, were 0.17 eV (5%) for 19 sublimations of halides, 0.10 eV (9%) for 13 gaseous dimers and adducts, 0.31 eV (33%) for 9 gas reactions that each exchange two to four F for Cl (half of it from InF₃ alone) and 0.33 eV (35%) for 4 reactions that form gaseous acetylacetonates. In the first two groups its values mostly lie above the enthalpies. On r²SCAN+rVV10's structures the four shares were 4, 8, 50 and 52% in HSE06-D3(BJ); 11, 10, 39 and 46% in rev-vdW-DF2; 43, 42, 41 and 53% in RPBE; 4, 5, 35 and 24% in ωB97M-V.", "Energies are electronic ones, extrapolated to no smearing, with no zero-point, thermal or entropy terms and no spin–orbit coupling. They hold for this slab and coverage, and the slab's size wasn't varied for this case.", "These are differences between minima. No barrier was calculated, nor any decomposition of the ligands, and each gas is the one written molecule, though some would condense or form larger ones."], "values": [{"quantity": "energy to take up the last ligand from its acid", "definition": "[the surface with 1 HCOO on its Mg atom and 1 H on its O atoms] + HCOOH → [the surface with 2 HCOO on its Mg atom and 2 H on its O atoms]", "eV": {"r²SCAN+rVV10": -0.98, "HSE06-D3(BJ)": -0.93, "rev-vdW-DF2": -0.74, "RPBE": -0.15, "ωB97M-V": -0.92}, "agreement": "The 4 methods with dispersion agree on the sign, and span 0.24 eV, or 24% of r²SCAN+rVV10's value. RPBE, without dispersion, has the same sign as r²SCAN+rVV10."}, {"quantity": "energy for the atom to leave with its ligands", "definition": "[the surface with 2 HCOO on its Mg atom and 2 H on its O atoms] → [the surface without its Mg atom and with 2 H in its place] + Mg(HCOO)₂", "eV": {"r²SCAN+rVV10": 3.22, "HSE06-D3(BJ)": 3.5, "rev-vdW-DF2": 2.7, "RPBE": 1.47, "ωB97M-V": 3.17}, "agreement": "The 4 methods with dispersion agree on the sign, and span 0.80 eV, or 25% of r²SCAN+rVV10's value. RPBE, without dispersion, has the same sign as r²SCAN+rVV10."}, {"quantity": "energy of the whole removal from this site", "definition": "[the starting surface] + 2 HCOOH → [the surface without its Mg atom and with 2 H in its place] + Mg(HCOO)₂", "eV": {"r²SCAN+rVV10": 0.59, "HSE06-D3(BJ)": 0.91, "rev-vdW-DF2": 0.59, "RPBE": 0.53, "ωB97M-V": 0.65}, "agreement": "The 4 methods with dispersion agree on the sign, and span 0.32 eV, or 54% of r²SCAN+rVV10's value. RPBE, without dispersion, has the same sign as r²SCAN+rVV10."}, {"quantity": "energy of the whole removal from the bulk crystal", "definition": "[one Mg atom's share of the bulk crystal] + 2 HCOOH → Mg(HCOO)₂ + H₂O", "eV": {"r²SCAN+rVV10": 1.04, "HSE06-D3(BJ)": 1.27, "rev-vdW-DF2": 0.85, "RPBE": 0.31, "ωB97M-V": 1.04}, "agreement": "The 4 methods with dispersion agree on the sign, and span 0.42 eV, or 40% of r²SCAN+rVV10's value. RPBE, without dispersion, has the same sign as r²SCAN+rVV10."}], "notes": ["In the search for the surface with 2 HCOO on its Mg atom and 2 H on its O atoms, the learned potential met a form 0.87 eV below the given one, in which a ligand was no longer bonded to the reacting atom, and which DFT didn't calculate. That form was passed over, so the state may be metastable."], "states": {"about": "All of these are r²SCAN+rVV10's, unless a key names another method. An atom's number is its place in the cell, and a bonded neighbour is any atom within about 1.3 times the sum of the covalent radii. A slab's gap and edges are those of the whole thin slab at its k-points, surface states and underside included, so they aren't the material's own. Where a molecule has no bound empty level, its LUMO is a state of its box. The dipole is the whole cell's, and is positive where its positive end is on top. Numbers differ from state to state. Positions are those of the reacting atom, its ligands and their bonded neighbours, or of the atoms around a vacancy, with the vacuum along +z.", "each": [{"state": "the starting surface", "formula": "Mg₄₈O₄₈", "bonded_neighbours_Å": {"Mg74": "O58 2.08, O90 2.10, O89 2.10, O85 2.10, O86 2.10"}, "bonds_that_tie_it_to_the_surface_Å": {"Mg74": [2.08, 2.1, 2.1, 2.1, 2.1]}, "bader_charges_e": {"Mg74": 1.74}, "gap_eV": {"r²SCAN+rVV10": 4.09, "HSE06-D3(BJ)": 4.89}, "band_edges_from_the_vacuum_eV": {"r²SCAN+rVV10": {"highest_filled": -5.45, "lowest_empty": -1.36}, "HSE06-D3(BJ)": {"highest_filled": -6.1, "lowest_empty": -1.22}}, "dipole_e_Å": 0.0, "positions_Å": "O58 5.91 2.96 8.12; Mg74 5.91 2.96 10.20; O85 4.43 1.48 10.24; O86 4.43 4.44 10.24; O89 7.40 1.48 10.24; O90 7.40 4.44 10.24"}, {"state": "the surface with 1 HCOO on its Mg atom and 1 H on its O atoms", "formula": "Mg₄₈CH₂O₅₀", "other_starts_relaxed_by_dft_lie_higher_by_eV": [0.19], "bonded_neighbours_Å": {"Mg74": "O85 2.01, O97 2.10, O86 2.11, O89 2.12, O58 2.21, O90 2.34", "H101": "O90 0.98"}, "bonds_that_tie_it_to_the_surface_Å": {"Mg74": [2.01, 2.11, 2.12, 2.21, 2.34]}, "ligands'_bonds_to_metal_atoms_Å": ["HCOO: O97–Mg74 2.10, O99–Mg75 2.08"], "rise_from_its_starting_place_Å": 0.16, "bader_charges_e": {"Mg74": 1.75, "O97": -1.34, "O99": -1.33, "sum over the ligands": -0.9}, "gap_eV": {"r²SCAN+rVV10": 4.16, "HSE06-D3(BJ)": 4.96}, "dipole_e_Å": -0.25}, {"state": "the surface with 2 HCOO on its Mg atom and 2 H on its O atoms", "formula": "Mg₄₈C₂H₄O₅₂", "other_starts_relaxed_by_dft_lie_higher_by_eV": [0.06, 0.12, 0.12, 0.13, 0.13], "bonded_neighbours_Å": {"Mg74": "O89 1.93, O85 1.94, O101 1.96, O103 2.08", "H97": "O86 0.96", "H98": "O90 0.96"}, "bonds_that_tie_it_to_the_surface_Å": {"Mg74": [1.93, 1.94]}, "ligands'_bonds_to_metal_atoms_Å": ["HCOO: O99–Mg75 2.13, O101–Mg74 1.96", "HCOO: O103–Mg73 2.17, O103–Mg74 2.08, O105–Mg77 2.12"], "rise_from_its_starting_place_Å": 1.03, "bader_charges_e": {"Mg74": 1.75, "O99": -1.3, "O101": -1.37, "O103": -1.39, "O105": -1.31, "sum over the ligands": -1.81}, "gap_eV": {"r²SCAN+rVV10": 4.08, "HSE06-D3(BJ)": 4.94}, "band_edges_from_the_vacuum_eV": {"r²SCAN+rVV10": {"highest_filled": -5.45, "lowest_empty": -1.37}, "HSE06-D3(BJ)": {"highest_filled": -6.12, "lowest_empty": -1.19}}, "dipole_e_Å": -0.01, "positions_Å": "Mg73 5.92 -0.20 10.25; Mg74 5.94 2.13 11.23; Mg75 5.92 6.10 10.30; Mg77 8.87 -0.02 10.40; O85 4.36 1.45 10.33; O86 4.28 4.52 10.34; O89 7.47 1.53 10.22; O90 7.54 4.55 10.33; H97 4.69 4.28 11.18; H98 7.16 4.27 11.17; O99 5.91 5.79 12.41; C100 5.92 4.74 13.07; O101 5.95 3.56 12.56; H102 5.92 4.79 14.16; O103 6.17 0.38 12.32; C104 7.26 0.12 12.95; O105 8.39 -0.04 12.47; H106 7.15 0.03 14.05"}, {"state": "HCOOH", "formula": "CH₂O₂", "bonded_neighbours_Å": {"H1": "O2 0.97"}, "bader_charges_e": {"H1": 0.59, "O4": -1.21}}, {"state": "the surface without its Mg atom and with 2 H in its place", "formula": "Mg₄₇H₂O₄₈", "other_starts_relaxed_by_dft_lie_higher_by_eV": [0.28], "bonded_neighbours_Å": {"H96": "O84 0.97", "H97": "O89 0.97", "O89": "H97 0.97, Mg78 2.12, Mg42 2.19, Mg74 2.20, Mg77 2.20", "O84": "H96 0.97, Mg69 2.12, Mg37 2.19, Mg70 2.20, Mg73 2.20", "O58": "Mg10 2.01, Mg42 2.04, Mg37 2.04, Mg38 2.06, Mg41 2.06", "O88": "Mg76 2.01, Mg73 2.05, Mg77 2.05, Mg41 2.10", "O85": "Mg71 2.01, Mg70 2.05, Mg74 2.05, Mg38 2.10"}, "gap_eV": {"r²SCAN+rVV10": 3.96, "HSE06-D3(BJ)": 4.78}, "dipole_e_Å": 0.04, "positions_Å": "O58 5.91 2.96 8.05; O84 4.41 1.46 10.28; O85 4.33 4.55 10.27; O88 7.50 1.37 10.27; O89 7.42 4.46 10.28; H96 5.07 2.12 10.54; H97 6.75 3.80 10.54"}, {"state": "Mg(HCOO)₂", "formula": "MgC₂H₂O₄", "bonded_neighbours_Å": {"Mg1": "O2 2.01, O4 2.01, O8 2.01, O6 2.01, C3 2.29, C7 2.29"}, "bader_charges_e": {"Mg1": 1.75, "O2": -1.32, "O4": -1.32, "O6": -1.32, "O8": -1.32}, "homo_lumo_gap_eV": {"r²SCAN+rVV10": 6.41, "HSE06-D3(BJ)": 7.83}, "positions_Å": "Mg1 8.18 9.00 8.19; O2 6.57 8.05 8.92; C3 7.34 7.04 9.04; O4 8.55 7.10 8.69; H5 6.93 6.11 9.44; O6 8.52 10.11 6.55; C7 9.02 10.96 7.34; O8 9.07 10.76 8.59; H9 9.43 11.89 6.93"}, {"state": "H₂O", "formula": "H₂O", "bonded_neighbours_Å": {"H1": "O2 0.96"}, "bader_charges_e": {"H1": 0.57, "O2": -1.14}}]}, "run_times": ["r²SCAN+rVV10 relaxation in our DFT code, with the learned potential PET-MAD choosing the steps, 13 runs (96 to 106 atoms): 30 to 87 s each on 16 vCPUs (AMD EPYC, AMD EPYC 9755, Intel Xeon).", "r²SCAN+rVV10 single point in our DFT code, with a search for lower electronic states, 13 runs (96 to 106 atoms): 42 to 152 s each on 16 vCPUs (AMD EPYC, AMD EPYC 9755, Intel Xeon).", "search for low forms with the learned potential PET-MAD and D3(BJ), 8 runs (97 to 106 atoms): 774 to 2,239 s each on 16 vCPUs (AMD EPYC, Intel Xeon).", "search for low forms with the learned potential PET-MAD and D3(BJ) (96 atoms): 1,757 s on 32 vCPUs (AMD EPYC).", "rev-vdW-DF2 single point in our DFT code, with a search for lower electronic states, 5 runs (96 to 106 atoms): 24 to 109 s each on 16 vCPUs (AMD EPYC, AMD EPYC 9755).", "RPBE single point in our DFT code, with a search for lower electronic states, 5 runs (96 to 106 atoms): 19 to 62 s each on 16 vCPUs (AMD EPYC, AMD EPYC 9755, Intel Xeon).", "HSE06-D3(BJ) single point in our DFT code, with a search for lower electronic states, 2 runs (96 to 106 atoms): 13 to 17 s each on one H100.", "ωB97M-V single point in our DFT code, with a search for lower electronic states, 3 runs (96 to 97 atoms): 21 to 29 s each on one H200.", "HSE06-D3(BJ) single point in our DFT code, with a search for lower electronic states (101 atoms): 250 s on 16 vCPUs (AMD EPYC).", "ωB97M-V single point in our DFT code, with a search for lower electronic states (101 atoms): 2,147 s on 16 vCPUs (Intel Xeon).", "ωB97M-V single point in our DFT code, with a search for lower electronic states (106 atoms): 26 s on one H100.", "search for a molecule's low forms with the learned potential OrbMol-v2, 3 runs (3 to 9 atoms): 8 to 21 s each on 8 vCPUs (AMD EPYC).", "r²SCAN+rVV10 relaxation of a molecule in our DFT code, with the learned potential OrbMol-v2 choosing the steps, 3 runs (3 to 9 atoms): 14 to 29 s each on 16 vCPUs (AMD EPYC, Intel Xeon).", "r²SCAN+rVV10 single point of a molecule in our DFT code, with a search for lower electronic states, 3 runs (3 to 9 atoms): 32 to 46 s each on 8 vCPUs (AMD EPYC).", "rev-vdW-DF2 single point of a molecule in our DFT code, with a search for lower electronic states, 3 runs (3 to 9 atoms): 18 to 32 s each on 8 vCPUs (AMD EPYC).", "RPBE single point of a molecule in our DFT code, with a search for lower electronic states, 3 runs (3 to 9 atoms): 11 to 16 s each on 8 vCPUs (AMD EPYC).", "HSE06-D3(BJ) single point of a molecule in our DFT code, with a search for lower electronic states, 2 runs (3 to 5 atoms): 20 to 28 s each on 8 vCPUs (AMD EPYC).", "ωB97M-V single point of a molecule in our DFT code, with a search for lower electronic states, 2 runs (3 to 5 atoms): 66 to 72 s each on 8 vCPUs (AMD EPYC).", "HSE06-D3(BJ) single point in our DFT code, with a search for lower electronic states, 2 runs (97 atoms): 15 to 19 s each on one H200.", "HSE06-D3(BJ) single point of a molecule in our DFT code, with a search for lower electronic states (9 atoms): 31 s on 16 vCPUs (AMD EPYC).", "ωB97M-V single point of a molecule in our DFT code, with a search for lower electronic states (9 atoms): 103 s on 16 vCPUs (AMD EPYC).", "r²SCAN+rVV10 single point of the bulk crystal in our DFT code, with a search for lower electronic states (2 atoms): 5 s on 16 vCPUs (AMD EPYC).", "rev-vdW-DF2 single point of the bulk crystal in our DFT code, with a search for lower electronic states (2 atoms): 4 s on 16 vCPUs (AMD EPYC).", "RPBE single point of the bulk crystal in our DFT code, with a search for lower electronic states (2 atoms): 4 s on 16 vCPUs (AMD EPYC).", "HSE06-D3(BJ) single point of the bulk crystal in our DFT code, with a search for lower electronic states (2 atoms): 14 s on one H200.", "ωB97M-V single point of the bulk crystal in our DFT code, with a search for lower electronic states (2 atoms): 16 s on one H100."]}